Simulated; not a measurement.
{"formula": "Ru2TiSi", "space_group": "Fm-3m", "property": "relaxed structure and ground state", "method": {"name": "PBE0", "program": "dft", "in_general": "The crystal is relaxed with density functional theory in a plane-wave PAW code, using PBE0, a hybrid functional with a quarter of exact exchange, with spin. DFT starts from a learned potential's guess (PET-MAD or PET-OMat) where that lies near the starting structure, and from the starting structure too where the guess goes far. A few collinear magnetic orders are tried wherever a moment survives, and the relaxation keeps the starting symmetry unless such an order lowers it. All this is at 0 K, for perfectly ordered crystals, without zero-point energy, spin–orbit coupling, a Hubbard U or long-range dispersion forces. Here r²SCAN relaxes each crystal first and searches its magnetic orders. PBE0 then relaxes it again on a coarser k-mesh, and its energy is corrected to the usual mesh by the change that r²SCAN shows between the two. In HSE06, where we tested it, that leaves an error of about 2 meV per atom in an insulator, and up to 20 in a metal. Where both functionals give a crystal no moments and a gap of over 0.15 eV, and r²SCAN shows that the coarser mesh displaces its structure, that is corrected in the same way.", "caveats": ["PBE0 is meant for wide gaps. In our tests, those that it put under 5 eV were 0.5 eV too wide on average, though ZnO's and AgCl's were a little too narrow."]}, "values": {"volume_Å3_per_atom": 13.08, "density_g_per_cm3": 8.83, "band_gap_eV": 1.34, "least_direct_gap_eV": 1.88, "magnetic_order": "none"}, "structure": {"cell": {"a": 5.936}, "sites": [["Ru", "8c", 0.25, 0.25, 0.25], ["Ti", "4a", 0, 0, 0], ["Si", "4b", 0.5, 0.5, 0.5]], "relaxed_in": "PBE0", "starting_structure": "a calculated one from the Materials Cloud three-dimensional crystals database, as copied in the data set Massive Atomic Diversity", "before_relaxation": {"space_group": "Fm-3m", "cell": {"a": 5.933}, "sites": [["Ru", "8c", 0.25, 0.25, 0.25], ["Ti", "4a", 0, 0, 0], ["Si", "4b", 0.5, 0.5, 0.5]]}}, "notes_on_the_results": {"notes": ["Relaxed Ru₂TiSi: space group Fm-3m, 4 atoms in the primitive cell, 13.08 Å³ per atom, 8.83 g/cm³", "Neighbours: Ru has 4 Ti at 2.57 Å, 4 Si at 2.57 Å and 6 Ru at 2.97 Å. Ti has 8 Ru at 2.57 Å and 6 Si at 2.97 Å. Si has 8 Ru at 2.57 Å and 6 Ti at 2.97 Å.", "Formation energy: −1.227 eV per atom, from hcp Ru (space group P6_3/mmc), ω-Ti (space group P6/mmm; PBE0 puts this form 12 meV per atom lower than hcp Ti) and Si (space group Fd-3m).", "Magnetism: no moments. No lower state with moments came from a search in r²SCAN, or from a start with high spins in PBE0.", "r²SCAN had relaxed the crystal to 13.23 Å³ per atom.", "Band gap (PBE0): 1.34 eV, indirect, from Γ to X. The least direct gap is 1.88 eV, at Γ. On this structure r²SCAN's gap is 0.08 eV, and its least direct gap is 0.72 eV. PBE0 is meant for wide gaps. In our tests, those that it put under 5 eV were 0.5 eV too wide on average, though ZnO's and AgCl's were a little too narrow."]}, "run_times": {"this_calculation": ["The learned potential PET-MAD, first guess at the structure, which DFT may not use (4 atoms): 12 s on 4 vCPUs (Intel Xeon).", "r²SCAN single point, 8 runs (4 atoms): from 2 s (5×5×5 k-mesh) to 8 s (6×6×6 k-mesh, spin-polarised, light settings) on 4 vCPUs, summing to 31 s.", "r²SCAN relaxation (4 atoms, 7×7×7 k-mesh, 4 steps): 4 s on 4 vCPUs (AMD EPYC 9R45).", "PBE0 single point, 3 runs (4 atoms): from 8 s (7×7×7 k-mesh) to 14 s (5×5×5 k-mesh, spin-polarised) on 16 vCPUs (AMD EPYC), summing to 33 s.", "PBE0 single point (4 atoms, 5×5×5 k-mesh, spin-polarised): 11 s on 16 vCPUs (AMD EPYC).", "PBE0 relaxation (4 atoms, 5×5×5 k-mesh, 4 steps): 8 s on 16 vCPUs (AMD EPYC).", "r²SCAN single point with band energies, 2 runs (4 atoms, 1,024 k-points): 3 s (bands at 5 k-points) and 4 s (bands at 145 k-points) on 4 vCPUs (AMD EPYC).", "PBE0 single point with band energies (4 atoms, 7×7×7 k-mesh, bands at 1 k-point): 9 s on 16 vCPUs (AMD EPYC).", "Together these used 20 vCPU-minutes."]}}